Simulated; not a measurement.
{"formula": "La2NiCoO6", "space_group": "R-3", "property": "effective masses", "method": {"name": "r²SCAN+U without spin–orbit coupling or phonons, as the bare bands' conductivity masses, averaged over each edge's carriers at 300 K", "program": "The DFT code and BoltzTraP2 26.3.1", "known_error": "We have no test on magnets, whose masses depend strongly on the functional and the U."}, "notes": ["A carrier's mass is the harmonic mean over directions.", "The distance to the next band is the least at one k-point, among the states within 0.1 eV of the edge.", "A density-of-states mass is that of one band with both spins which would hold as many carriers.", "The moments are held in their order, which a real crystal may have lost at 300 K. Another order, even of nearly the same energy, can halve or double a heavy mass.", "These masses can depend strongly on the U, and with the same U two codes differed by a quarter in one of our tests. Real carriers in such a crystal may hop as small polarons, which are left out.", "Coordinates of k are in the reciprocal axes of the conventional cell.", "The remaining notes are on the crystal's structure and ground state.", "In our tests on oxides, the gap in r²SCAN with a U missed measured ones by 0.5 eV on average, and was about as often too wide as too narrow.", "r²SCAN+U can choose the wrong magnetic order, or give one to a crystal that really has none."], "caution": "Some of these results are doubtful; see the notes after them.", "structure": {"cell": {"a": 5.495, "c": 13.142}, "sites": [["La", "6c", 0, 0, 0.2503], ["Ni", "3a", 0, 0, 0], ["Co", "3b", 0, 0, 0.5], ["O", "18f", 0.0114, 0.4486, 0.2488]], "relaxed_in": "r²SCAN+U (U = 2.4 eV on Ni and 2.3 eV on Co)", "starting_structure": "a calculated one from the Materials Project"}, "values": {"electron_mass_mₑ": 1.1, "electron_masses_by_direction_mₑ": {"in the ab plane": 1.2, "along c": 0.93}, "electron_density_of_states_mass_mₑ": 2.3, "effective_density_of_conduction_states_at_300_K_per_cm3": 8.9e+19, "conduction_bottom_at": "near k = (0, 0.42, 0.88)", "distance_to_the_next_conduction_band_of_its_spin_eV": 1.41, "distance_to_the_conduction_bottom_of_the_other_spin_eV": 0.97, "hole_mass_mₑ": 0.63, "hole_masses_by_direction_mₑ": {"in the ab plane": 0.59, "along c": 0.73}, "hole_density_of_states_mass_mₑ": 1.9, "effective_density_of_valence_states_at_300_K_per_cm3": 6.4e+19, "valence_top_at": "zone-boundary point k = (0.5, 0, 0.5)", "distance_to_the_next_valence_band_of_its_spin_eV": 0.03, "distance_to_the_valence_top_of_the_other_spin_eV": 0.58}, "ground_state": {"method": "r²SCAN+U", "program": "dft", "energy_above_hull_meV_per_atom": 0, "magnetic_order": "ferromagnetic"}, "notes_on_the_results": {"notes": ["HSE06 puts the conduction bottom at zone-boundary point k = (0, 0.5, 1), so the electrons' masses may differ from these.", "The gap of these bands, 0.58 eV, is well under HSE06's, 1.26, but HSE06 can overstate the gaps of such compounds, so either may be the nearer.", "The real crystal may be a metal, without these band edges."]}, "run_times": {"this_property": ["r²SCAN+U single point with band energies, 6 runs (10 atoms, 8×8×8 k-mesh, spin-polarised): from 9 s (bands at 1 k-point) to 22 s (bands at 320 k-points) on 16 vCPUs (AMD EPYC), summing to 1.7 min.", "BoltzTraP2, band interpolation and Boltzmann transport (10 atoms, 4 bands, 602 irreducible k-points): 8 s on 4 vCPUs (Intel Xeon).", "Together these used 27 vCPU-minutes."]}}